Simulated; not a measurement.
{"formula": "FeCo6Ni5", "space_group": "Immm", "property": "plasma frequency and Fermi velocity", "method": {"name": "r²SCAN", "program": "The DFT code and BoltzTraP2 26.3.1", "known_error": "In our tests on 28 metals, its plasma frequencies missed the measured ones by 13% in the median and were mostly too high, most of all in the magnets Fe and FeSn, at 1.7 and 2.6 times the measured."}, "notes": ["BoltzTraP2 interpolated the bands from 5494 irreducible k-points. The sums over the Fermi surface are at 300 K, without spin–orbit coupling. The plasma frequency is Drude's, unscreened. All electrons are taken to have one mean free path λ, which isn't calculated. Correlations that make electrons heavier are left out.", "These are the figures of the magnetic order that is given, and can change much with that order.", "The remaining notes are on the crystal's structure and ground state.", "r²SCAN puts the magnetic metals Cr, Fe and Co too low in energy beside many of their compounds, so one that has been made can seem unstable, most of all where that element is among its competing phases.", "r²SCAN can give a metal moments that are too large, or that the real one lacks, and can choose the wrong order."], "values": {"plasma_frequency_eV": 6.37, "rms_fermi_velocity_1e5_m_per_s": 4.48, "resistivity_times_mean_free_path_1e-16_ohm_m2": 8.2, "lowest_plasma_frequency_eV": 6.35, "highest_plasma_frequency_eV": 6.38, "resistivity_times_mean_free_path_along_best_axis_1e-16_ohm_m2": 7.66, "resistivity_times_mean_free_path_along_worst_axis_1e-16_ohm_m2": 8.7, "spin_polarisation_of_current_percent": 74}, "structure": {"cell": {"a": 3.383, "b": 7.227, "c": 10.562}, "sites": [["Fe", "2a", 0, 0, 0], ["Co", "4h", 0, 0.2466, 0.5], ["Co", "8l", 0, 0.2513, 0.1676], ["Ni", "2d", 0.5, 0, 0.5], ["Ni", "4i", 0, 0, 0.3329], ["Ni", "4j", 0.5, 0, 0.1703]], "relaxed_in": "r²SCAN", "starting_structure": "a calculated one from the Alexandria database"}, "ground_state": {"method": "r²SCAN", "program": "dft", "energy_above_hull_meV_per_atom": 46, "magnetic_order": "ferromagnetic"}, "notes_on_the_results": {"notes": ["The plasma frequency is 6.38 eV along a, 6.37 along b and 6.35 along c, with a root mean square of 6.37.", "The resistivity times λ is 7.66 × 10⁻¹⁶ Ω m² along a, 8.29 along c and 8.70 along b, with a harmonic mean of 8.20.", "The mean plasma frequency is 5.93 eV for the majority spin and 2.31 eV for the minority spin, which add in squares. In these sums the two spins have 0.13 and 0.70 states per eV and atom, with root-mean-square velocities of 10.5 and 1.77 × 10⁵ m/s. With one relaxation time, the current's spin polarisation is 74%, in favour of the majority spin."]}, "run_times": {"this_property": ["r²SCAN single point with band energies, 38 runs (12 atoms, 675 k-points, spin-polarised): from 23 s to 49 s (both of those: bands at 292 k-points) on 16 vCPUs (AMD EPYC), summing to 21 min.", "BoltzTraP2, band interpolation and Boltzmann transport, 4 runs (12 atoms): from 46 s (22 bands, 282 irreducible k-points) to 68 s (22 bands, 2,044 irreducible k-points) on 4 vCPUs (AMD EPYC), summing to 3.5 min.", "BoltzTraP2, band interpolation and Boltzmann transport (12 atoms, 22 bands, 5,494 irreducible k-points): 2.3 min on 32 vCPUs (Intel Xeon).", "Together these used 7.1 vCPU-hours."]}}